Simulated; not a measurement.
{"series": "Ta on Ga in β-Ga₂O₃", "what_changes": "the dopant's concentration, and with it the shape of its ordered array", "about": "These values are gathered from the members' own records, and the series may have further members that aren't given here. A pair of members is compared in the methods that have both. The methods disagree on it if two put it in opposite orders, each by more than any stated margin, and it's otherwise too close to tell if one is within that margin. Signs are counted likewise. A percentage is null where the mean size is within the margin. Agreement between methods doesn't show that they're right.", "quantities": [{"quantity": "free electrons for each dopant, with holes negative", "methods_and_checks": ["Plane-wave PAW calculations in VASP 6.6.1 (our patched build) of ordered supercells with the undoped lattice, on r²SCAN's structures (with rVV10 in a layered host), with no spin–orbit coupling. Our own script unfolds their bands onto the host's."], "members": [{"member": "1.67% of the Ga sites (6.3×10²⁰ cm⁻³)", "note": "It takes the site Ga 4i, beside 6 O. In r²SCAN, TASK and LAK it has a moment.", "r²SCAN": 1.0, "TASK": 1.0, "LAK": 1.0}, {"member": "2.5% of the Ga sites (9.5×10²⁰ cm⁻³)", "note": "It takes the site Ga 4i, beside 6 O. In r²SCAN, TASK and LAK it has a moment.", "r²SCAN": 1.0, "TASK": 1.0, "LAK": 1.0}, {"member": "4.17% of the Ga sites (1.6×10²¹ cm⁻³)", "note": "It takes the site Ga 4i, beside 6 O. In HSE06, r²SCAN, TASK and LAK it has a moment. In TASK its own states pin the Fermi level, so its carriers are a rough estimate, which is very sensitive to its bonds and the k-mesh.", "HSE06": 1.0, "r²SCAN": 1.0, "TASK": 0.74, "LAK": 1.0}, {"member": "8.33% of the Ga sites (3.2×10²¹ cm⁻³)", "note": "It takes the site Ga 4i, beside 6 O. In HSE06, r²SCAN, TASK and LAK it has a moment. In HSE06, r²SCAN, TASK and LAK its own states pin the Fermi level, so its carriers are a rough estimate, which is very sensitive to its bonds and the k-mesh.", "HSE06": 0.64, "r²SCAN": 0.67, "TASK": 0.4, "LAK": 0.62}], "agreement": {"margin": 0.15, "all methods": {"on_each_member's_sign": {"agree": 4, "disagree": 0}, "on_each_pair's_order": {"agree": 3, "disagree": 0, "too_close_to_tell": 3}}, "TASK against r²SCAN": {"on_each_member's_sign": {"agree": 4, "disagree": 0}, "on_each_pair's_order": {"agree": 3, "disagree": 0, "too_close_to_tell": 3}, "mean_difference": -0.133, "mean_absolute_difference_as_percent_of_the_mean_size": 14.4, "mean_absolute_difference_in_changes_between_members_as_percent_of_their_mean_size": 108.1}, "LAK against r²SCAN": {"on_each_member's_sign": {"agree": 4, "disagree": 0}, "on_each_pair's_order": {"agree": 3, "disagree": 0, "too_close_to_tell": 3}, "mean_difference": -0.0125, "mean_absolute_difference_as_percent_of_the_mean_size": 1.4, "mean_absolute_difference_in_changes_between_members_as_percent_of_their_mean_size": 15.2}, "HSE06 against r²SCAN": {"on_each_member's_sign": {"agree": 2, "disagree": 0}, "on_each_pair's_order": {"agree": 1, "disagree": 0}, "mean_difference": -0.015, "mean_absolute_difference_as_percent_of_the_mean_size": 1.8, "mean_absolute_difference_in_changes_between_members_as_percent_of_their_mean_size": 9.1}}}, {"quantity": "the change in the gap between the host's band edges, at the undoped lattice, in eV", "methods_and_checks": ["Plane-wave PAW calculations in VASP 6.6.1 (our patched build) of ordered supercells with the undoped lattice, on r²SCAN's structures (with rVV10 in a layered host), with no spin–orbit coupling. Our own script unfolds their bands onto the host's. None of these functionals has the carriers' dynamical screening, which narrows a real doped crystal's gap, and only the hybrid has part of their exchange. The gap's narrowing by carriers missed our check: for Si in β-Ga₂O₃ and Zn in GaAs, HSE06 gave only about 12% of that inferred from measurements, and the meta-GGAs about 5%. For 11 isovalent dopants in tetrahedral hosts and In₂O₃, HSE06's change of gap, with the lattice free, always had the measured sign, and a median error of 0.02 eV, or 18% (15 to 34% in the meta-GGAs). It missed our check on the differences between one host's dopants. The array's shape matters. For 147 dopants in two shapes of cell, scaled to one concentration, r²SCAN's change of gap differed by a median of 0.012 eV (28% of it), and for one in ten by over 0.04 eV, or more than its own size. The edges are the host's own, at a point 0.70 Å⁻¹ from Γ and at Γ, and each is the mean of any states that the dopant splits, at one k-point of the cell. Its own states, a split-off one or another valley may lie further into the gap."], "members": [{"member": "1.67% of the Ga sites (6.3×10²⁰ cm⁻³)", "note": "It takes the site Ga 4i, beside 6 O. In r²SCAN, TASK and LAK it has a moment.", "r²SCAN": 0.031, "TASK": 0.035, "LAK": 0.0}, {"member": "2.5% of the Ga sites (9.5×10²⁰ cm⁻³)", "note": "It takes the site Ga 4i, beside 6 O. In r²SCAN, TASK and LAK it has a moment.", "r²SCAN": 0.05, "TASK": 0.054, "LAK": 0.02}, {"member": "4.17% of the Ga sites (1.6×10²¹ cm⁻³)", "note": "It takes the site Ga 4i, beside 6 O. In HSE06, r²SCAN, TASK and LAK it has a moment. In TASK its own states pin the Fermi level, so its carriers are a rough estimate, which is very sensitive to its bonds and the k-mesh.", "HSE06": -0.024, "r²SCAN": 0.09, "TASK": 0.127, "LAK": 0.056}, {"member": "8.33% of the Ga sites (3.2×10²¹ cm⁻³)", "note": "It takes the site Ga 4i, beside 6 O. In HSE06, r²SCAN, TASK and LAK it has a moment. In HSE06, r²SCAN, TASK and LAK its own states pin the Fermi level, so its carriers are a rough estimate, which is very sensitive to its bonds and the k-mesh.", "HSE06": 0.129, "r²SCAN": 0.204, "TASK": 0.138, "LAK": 0.192}], "agreement": {"margin": 0.01, "all methods": {"on_each_member's_sign": {"agree": 2, "disagree": 1, "too_close_to_tell": 1}, "on_each_pair's_order": {"agree": 6, "disagree": 0}}, "TASK against r²SCAN": {"on_each_member's_sign": {"agree": 4, "disagree": 0}, "on_each_pair's_order": {"agree": 6, "disagree": 0}, "mean_difference": -0.00525, "mean_absolute_difference_as_percent_of_the_mean_size": 29.6, "mean_absolute_difference_in_changes_between_members_as_percent_of_their_mean_size": 55.3}, "LAK against r²SCAN": {"on_each_member's_sign": {"agree": 3, "disagree": 0, "too_close_to_tell": 1}, "on_each_pair's_order": {"agree": 6, "disagree": 0}, "mean_difference": -0.0267, "mean_absolute_difference_as_percent_of_the_mean_size": 28.5, "mean_absolute_difference_in_changes_between_members_as_percent_of_their_mean_size": 12.0}, "HSE06 against r²SCAN": {"on_each_member's_sign": {"agree": 1, "disagree": 1}, "on_each_pair's_order": {"agree": 1, "disagree": 0}, "mean_difference": -0.0945, "mean_absolute_difference_as_percent_of_the_mean_size": 64.3, "mean_absolute_difference_in_changes_between_members_as_percent_of_their_mean_size": 34.2}}}, {"quantity": "the change in the gap once the lattice is free, in eV", "methods_and_checks": ["Plane-wave PAW calculations in VASP 6.6.1 (our patched build) of ordered supercells with the undoped lattice, on r²SCAN's structures (with rVV10 in a layered host), with no spin–orbit coupling. Our own script unfolds their bands onto the host's. None of these functionals has the carriers' dynamical screening, which narrows a real doped crystal's gap, and only the hybrid has part of their exchange. The gap's narrowing by carriers missed our check: for Si in β-Ga₂O₃ and Zn in GaAs, HSE06 gave only about 12% of that inferred from measurements, and the meta-GGAs about 5%. For 11 isovalent dopants in tetrahedral hosts and In₂O₃, HSE06's change of gap, with the lattice free, always had the measured sign, and a median error of 0.02 eV, or 18% (15 to 34% in the meta-GGAs). It missed our check on the differences between one host's dopants. The array's shape matters. For 147 dopants in two shapes of cell, scaled to one concentration, r²SCAN's change of gap differed by a median of 0.012 eV (28% of it), and for one in ten by over 0.04 eV, or more than its own size. The edges are the host's own, at a point 0.70 Å⁻¹ from Γ and at Γ, and each is the mean of any states that the dopant splits, at one k-point of the cell. Its own states, a split-off one or another valley may lie further into the gap. To that is added the undoped host's change of gap, in r²SCAN, under the strain that would free the doped cell."], "members": [{"member": "1.67% of the Ga sites (6.3×10²⁰ cm⁻³)", "note": "It takes the site Ga 4i, beside 6 O. In r²SCAN, TASK and LAK it has a moment.", "r²SCAN": -0.035, "TASK": -0.031, "LAK": -0.066}, {"member": "2.5% of the Ga sites (9.5×10²⁰ cm⁻³)", "note": "It takes the site Ga 4i, beside 6 O. In r²SCAN, TASK and LAK it has a moment.", "r²SCAN": -0.047, "TASK": -0.043, "LAK": -0.077}, {"member": "4.17% of the Ga sites (1.6×10²¹ cm⁻³)", "note": "It takes the site Ga 4i, beside 6 O. In HSE06, r²SCAN, TASK and LAK it has a moment. In TASK its own states pin the Fermi level, so its carriers are a rough estimate, which is very sensitive to its bonds and the k-mesh.", "HSE06": -0.185, "r²SCAN": -0.071, "TASK": -0.034, "LAK": -0.106}, {"member": "8.33% of the Ga sites (3.2×10²¹ cm⁻³)", "note": "It takes the site Ga 4i, beside 6 O. In HSE06, r²SCAN, TASK and LAK it has a moment. In HSE06, r²SCAN, TASK and LAK its own states pin the Fermi level, so its carriers are a rough estimate, which is very sensitive to its bonds and the k-mesh.", "HSE06": -0.163, "r²SCAN": -0.088, "TASK": -0.155, "LAK": -0.101}], "agreement": {"margin": 0.01, "all methods": {"on_each_member's_sign": {"agree": 4, "disagree": 0}, "on_each_pair's_order": {"agree": 3, "disagree": 1, "too_close_to_tell": 2}}, "TASK against r²SCAN": {"on_each_member's_sign": {"agree": 4, "disagree": 0}, "on_each_pair's_order": {"agree": 4, "disagree": 0, "too_close_to_tell": 2}, "mean_difference": -0.0055, "mean_absolute_difference_as_percent_of_the_mean_size": 46.5, "mean_absolute_difference_in_changes_between_members_as_percent_of_their_mean_size": 170.5}, "LAK against r²SCAN": {"on_each_member's_sign": {"agree": 4, "disagree": 0}, "on_each_pair's_order": {"agree": 5, "disagree": 0, "too_close_to_tell": 1}, "mean_difference": -0.0273, "mean_absolute_difference_as_percent_of_the_mean_size": 45.2, "mean_absolute_difference_in_changes_between_members_as_percent_of_their_mean_size": 36.6}, "HSE06 against r²SCAN": {"on_each_member's_sign": {"agree": 2, "disagree": 0}, "on_each_pair's_order": {"agree": 0, "disagree": 1}, "mean_difference": -0.0945, "mean_absolute_difference_as_percent_of_the_mean_size": 118.9, "mean_absolute_difference_in_changes_between_members_as_percent_of_their_mean_size": 229.4}}}, {"quantity": "the Fermi level's depth into the conduction band, in eV", "methods_and_checks": ["Plane-wave PAW calculations in VASP 6.6.1 (our patched build) of ordered supercells with the undoped lattice, on r²SCAN's structures (with rVV10 in a layered host), with no spin–orbit coupling. Our own script unfolds their bands onto the host's. The rise of the absorption edge, or of the Fermi level over the valence edge, missed our check: for 10 donors in oxides and GaN, HSE06's was always above the measured one, by a median of 0.24 eV, or 82%, and the meta-GGAs' by 0.23 to 0.29 eV. It had the right order in 39 of the 41 pairs of one lab's samples that differ by over 0.05 eV. Between two shapes of cell, for 120 donors and acceptors in r²SCAN, the dopant's effect on the Fermi level differed by a median of 0.006 eV (2% of its depth), and for one in ten by over 0.04 eV (9%). Its effect on the mass differed by under 4% of the mass for nine in ten."], "members": [{"member": "1.67% of the Ga sites (6.3×10²⁰ cm⁻³)", "note": "It takes the site Ga 4i, beside 6 O. In r²SCAN, TASK and LAK it has a moment.", "r²SCAN": 0.839, "TASK": 0.752, "LAK": 0.855}, {"member": "2.5% of the Ga sites (9.5×10²⁰ cm⁻³)", "note": "It takes the site Ga 4i, beside 6 O. In r²SCAN, TASK and LAK it has a moment.", "r²SCAN": 1.05, "TASK": 0.945, "LAK": 1.062}, {"member": "4.17% of the Ga sites (1.6×10²¹ cm⁻³)", "note": "It takes the site Ga 4i, beside 6 O. In HSE06, r²SCAN, TASK and LAK it has a moment. In TASK its own states pin the Fermi level, so its carriers are a rough estimate, which is very sensitive to its bonds and the k-mesh.", "HSE06": 1.37, "r²SCAN": 1.336, "TASK": 1.088, "LAK": 1.361}, {"member": "8.33% of the Ga sites (3.2×10²¹ cm⁻³)", "note": "It takes the site Ga 4i, beside 6 O. In HSE06, r²SCAN, TASK and LAK it has a moment. In HSE06, r²SCAN, TASK and LAK its own states pin the Fermi level, so its carriers are a rough estimate, which is very sensitive to its bonds and the k-mesh.", "HSE06": 1.489, "r²SCAN": 1.567, "TASK": 1.193, "LAK": 1.522}], "agreement": {"margin": 0.03, "all methods": {"on_each_member's_sign": {"agree": 4, "disagree": 0}, "on_each_pair's_order": {"agree": 6, "disagree": 0}}, "TASK against r²SCAN": {"on_each_member's_sign": {"agree": 4, "disagree": 0}, "on_each_pair's_order": {"agree": 6, "disagree": 0}, "mean_difference": -0.203, "mean_absolute_difference_as_percent_of_the_mean_size": 17.0, "mean_absolute_difference_in_changes_between_members_as_percent_of_their_mean_size": 40.6}, "LAK against r²SCAN": {"on_each_member's_sign": {"agree": 4, "disagree": 0}, "on_each_pair's_order": {"agree": 6, "disagree": 0}, "mean_difference": 0.002, "mean_absolute_difference_as_percent_of_the_mean_size": 2.0, "mean_absolute_difference_in_changes_between_members_as_percent_of_their_mean_size": 8.7}, "HSE06 against r²SCAN": {"on_each_member's_sign": {"agree": 2, "disagree": 0}, "on_each_pair's_order": {"agree": 1, "disagree": 0}, "mean_difference": -0.022, "mean_absolute_difference_as_percent_of_the_mean_size": 3.9, "mean_absolute_difference_in_changes_between_members_as_percent_of_their_mean_size": 48.5}}}, {"quantity": "the electrons' optical mass, in free electron masses", "methods_and_checks": ["Plane-wave PAW calculations in VASP 6.6.1 (our patched build) of ordered supercells with the undoped lattice, on r²SCAN's structures (with rVV10 in a layered host), with no spin–orbit coupling. Our own script unfolds their bands onto the host's. The masses missed our check against measured plasma energies: for 10 pairs of host and dopant, HSE06's median error was 32%, and the meta-GGAs' 19 to 34%. In HSE06, Mo in In₂O₃ got no mass, and counts as a miss. P in Ge was within 1%, Sn in In₂O₃ about 10% too light, C in GaAs 45% too heavy, and Nb in SrTiO₃ 65% too light. Two labs' masses for Al in ZnO themselves differ by a factor of 1.8. Between two shapes of cell, for 120 donors and acceptors in r²SCAN, the dopant's effect on the Fermi level differed by a median of 0.006 eV (2% of its depth), and for one in ten by over 0.04 eV (9%). Its effect on the mass differed by under 4% of the mass for nine in ten."], "members": [{"member": "1.67% of the Ga sites (6.3×10²⁰ cm⁻³)", "note": "It takes the site Ga 4i, beside 6 O. In r²SCAN, TASK and LAK it has a moment.", "r²SCAN": 0.401, "TASK": 0.421, "LAK": 0.402}, {"member": "2.5% of the Ga sites (9.5×10²⁰ cm⁻³)", "note": "It takes the site Ga 4i, beside 6 O. In r²SCAN, TASK and LAK it has a moment.", "r²SCAN": 0.437, "TASK": 0.463, "LAK": 0.436}, {"member": "4.17% of the Ga sites (1.6×10²¹ cm⁻³)", "note": "It takes the site Ga 4i, beside 6 O. In HSE06, r²SCAN, TASK and LAK it has a moment. In TASK its own states pin the Fermi level, so its carriers are a rough estimate, which is very sensitive to its bonds and the k-mesh.", "HSE06": 0.463, "r²SCAN": 0.503, "LAK": 0.502}, {"member": "8.33% of the Ga sites (3.2×10²¹ cm⁻³)", "note": "It takes the site Ga 4i, beside 6 O. In HSE06, r²SCAN, TASK and LAK it has a moment. In HSE06, r²SCAN, TASK and LAK its own states pin the Fermi level, so its carriers are a rough estimate, which is very sensitive to its bonds and the k-mesh.", "HSE06": 0.502, "TASK": 0.493, "LAK": 0.543}], "agreement": {"margin": 0.04, "all methods": {"on_each_member's_sign": {"agree": 4, "disagree": 0}, "on_each_pair's_order": {"agree": 3, "disagree": 0, "too_close_to_tell": 3}}, "r²SCAN against LAK": {"on_each_member's_sign": {"agree": 3, "disagree": 0}, "on_each_pair's_order": {"agree": 2, "disagree": 0, "too_close_to_tell": 1}, "mean_difference": 0.000333, "mean_absolute_difference_as_percent_of_the_mean_size": 0.2, "mean_absolute_difference_in_changes_between_members_as_percent_of_their_mean_size": 2.0}, "TASK against LAK": {"on_each_member's_sign": {"agree": 3, "disagree": 0}, "on_each_pair's_order": {"agree": 1, "disagree": 0, "too_close_to_tell": 2}, "mean_difference": -0.00133, "mean_absolute_difference_as_percent_of_the_mean_size": 7.0, "mean_absolute_difference_in_changes_between_members_as_percent_of_their_mean_size": 54.6}, "HSE06 against LAK": {"on_each_member's_sign": {"agree": 2, "disagree": 0}, "on_each_pair's_order": {"agree": 0, "disagree": 0, "too_close_to_tell": 1}, "mean_difference": -0.04, "mean_absolute_difference_as_percent_of_the_mean_size": 7.7, "mean_absolute_difference_in_changes_between_members_as_percent_of_their_mean_size": 4.9}}}, {"quantity": "the electrons' optical mass over that of the undoped host's rigid bands with as many, less one, in %", "methods_and_checks": ["Plane-wave PAW calculations in VASP 6.6.1 (our patched build) of ordered supercells with the undoped lattice, on r²SCAN's structures (with rVV10 in a layered host), with no spin–orbit coupling. Our own script unfolds their bands onto the host's. Between two shapes of cell, for 120 donors and acceptors in r²SCAN, the dopant's effect on the Fermi level differed by a median of 0.006 eV (2% of its depth), and for one in ten by over 0.04 eV (9%). Its effect on the mass differed by under 4% of the mass for nine in ten."], "members": [{"member": "1.67% of the Ga sites (6.3×10²⁰ cm⁻³)", "note": "It takes the site Ga 4i, beside 6 O. In r²SCAN, TASK and LAK it has a moment.", "r²SCAN": 3.0, "TASK": 4.0, "LAK": 2.0}, {"member": "2.5% of the Ga sites (9.5×10²⁰ cm⁻³)", "note": "It takes the site Ga 4i, beside 6 O. In r²SCAN, TASK and LAK it has a moment.", "r²SCAN": 3.0, "TASK": 6.0, "LAK": 2.0}, {"member": "4.17% of the Ga sites (1.6×10²¹ cm⁻³)", "note": "It takes the site Ga 4i, beside 6 O. In HSE06, r²SCAN, TASK and LAK it has a moment. In TASK its own states pin the Fermi level, so its carriers are a rough estimate, which is very sensitive to its bonds and the k-mesh.", "HSE06": 0.0, "r²SCAN": 4.0, "LAK": 4.0}, {"member": "8.33% of the Ga sites (3.2×10²¹ cm⁻³)", "note": "It takes the site Ga 4i, beside 6 O. In HSE06, r²SCAN, TASK and LAK it has a moment. In HSE06, r²SCAN, TASK and LAK its own states pin the Fermi level, so its carriers are a rough estimate, which is very sensitive to its bonds and the k-mesh.", "HSE06": 1.0, "TASK": 6.0, "LAK": 6.0}], "agreement": {"margin": 8.0, "all methods": {"on_each_member's_sign": {"agree": 0, "disagree": 0, "too_close_to_tell": 4}, "on_each_pair's_order": {"agree": 0, "disagree": 0, "too_close_to_tell": 6}}, "r²SCAN against LAK": {"on_each_member's_sign": {"agree": 0, "disagree": 0, "too_close_to_tell": 3}, "on_each_pair's_order": {"agree": 0, "disagree": 0, "too_close_to_tell": 3}, "mean_difference": 0.667, "mean_absolute_difference_as_percent_of_the_mean_size": null, "mean_absolute_difference_in_changes_between_members_as_percent_of_their_mean_size": null}, "TASK against LAK": {"on_each_member's_sign": {"agree": 0, "disagree": 0, "too_close_to_tell": 3}, "on_each_pair's_order": {"agree": 0, "disagree": 0, "too_close_to_tell": 3}, "mean_difference": 2.0, "mean_absolute_difference_as_percent_of_the_mean_size": null, "mean_absolute_difference_in_changes_between_members_as_percent_of_their_mean_size": null}, "HSE06 against LAK": {"on_each_member's_sign": {"agree": 0, "disagree": 0, "too_close_to_tell": 2}, "on_each_pair's_order": {"agree": 0, "disagree": 0, "too_close_to_tell": 1}, "mean_difference": -4.5, "mean_absolute_difference_as_percent_of_the_mean_size": null, "mean_absolute_difference_in_changes_between_members_as_percent_of_their_mean_size": null}}}, {"quantity": "the rise of the vertical absorption edge with electrons, at the undoped lattice, in eV", "methods_and_checks": ["Plane-wave PAW calculations in VASP 6.6.1 (our patched build) of ordered supercells with the undoped lattice, on r²SCAN's structures (with rVV10 in a layered host), with no spin–orbit coupling. Our own script unfolds their bands onto the host's. None of these functionals has the carriers' dynamical screening, which narrows a real doped crystal's gap, and only the hybrid has part of their exchange. The rise of the absorption edge, or of the Fermi level over the valence edge, missed our check: for 10 donors in oxides and GaN, HSE06's was always above the measured one, by a median of 0.24 eV, or 82%, and the meta-GGAs' by 0.23 to 0.29 eV. It had the right order in 39 of the 41 pairs of one lab's samples that differ by over 0.05 eV."], "members": [{"member": "1.67% of the Ga sites (6.3×10²⁰ cm⁻³)", "note": "It takes the site Ga 4i, beside 6 O. In r²SCAN, TASK and LAK it has a moment.", "r²SCAN": 0.87, "TASK": 0.789, "LAK": 0.855}, {"member": "2.5% of the Ga sites (9.5×10²⁰ cm⁻³)", "note": "It takes the site Ga 4i, beside 6 O. In r²SCAN, TASK and LAK it has a moment.", "r²SCAN": 1.102, "TASK": 1.002, "LAK": 1.084}, {"member": "4.17% of the Ga sites (1.6×10²¹ cm⁻³)", "note": "It takes the site Ga 4i, beside 6 O. In HSE06, r²SCAN, TASK and LAK it has a moment. In TASK its own states pin the Fermi level, so its carriers are a rough estimate, which is very sensitive to its bonds and the k-mesh.", "HSE06": 1.36, "r²SCAN": 1.432, "TASK": 1.22, "LAK": 1.42}, {"member": "8.33% of the Ga sites (3.2×10²¹ cm⁻³)", "note": "It takes the site Ga 4i, beside 6 O. In HSE06, r²SCAN, TASK and LAK it has a moment. In HSE06, r²SCAN, TASK and LAK its own states pin the Fermi level, so its carriers are a rough estimate, which is very sensitive to its bonds and the k-mesh.", "HSE06": 1.635, "r²SCAN": 1.775, "TASK": 1.335, "LAK": 1.717}], "agreement": {"margin": 0.03, "all methods": {"on_each_member's_sign": {"agree": 4, "disagree": 0}, "on_each_pair's_order": {"agree": 6, "disagree": 0}}, "TASK against r²SCAN": {"on_each_member's_sign": {"agree": 4, "disagree": 0}, "on_each_pair's_order": {"agree": 6, "disagree": 0}, "mean_difference": -0.208, "mean_absolute_difference_as_percent_of_the_mean_size": 16.1, "mean_absolute_difference_in_changes_between_members_as_percent_of_their_mean_size": 39.0}, "LAK against r²SCAN": {"on_each_member's_sign": {"agree": 4, "disagree": 0}, "on_each_pair's_order": {"agree": 6, "disagree": 0}, "mean_difference": -0.0257, "mean_absolute_difference_as_percent_of_the_mean_size": 2.0, "mean_absolute_difference_in_changes_between_members_as_percent_of_their_mean_size": 4.6}, "HSE06 against r²SCAN": {"on_each_member's_sign": {"agree": 2, "disagree": 0}, "on_each_pair's_order": {"agree": 1, "disagree": 0}, "mean_difference": -0.106, "mean_absolute_difference_as_percent_of_the_mean_size": 6.6, "mean_absolute_difference_in_changes_between_members_as_percent_of_their_mean_size": 19.8}}}, {"quantity": "the lattice's mean linear strain over the dopants' density, in Å³", "methods_and_checks": [{"for": ["1.67% of the Ga sites (6.3×10²⁰ cm⁻³)", "2.5% of the Ga sites (9.5×10²⁰ cm⁻³)", "4.17% of the Ga sites (1.6×10²¹ cm⁻³)"], "about": "r²SCAN in VASP 6.6.1 (our patched build): the stress of an ordered supercell, relaxed at the undoped lattice, over the host's stiffness. Against measured lattices, for 17 dopants in Si, Ge, diamond, GaAs, GaSb and two oxides, the median error in the strain over the dopants' density was 0.25 Å³, or 9%, with every sign right, which passed our check. In those oxides, Nb's in SrTiO₃ was 1% too large, and Sn's in In₂O₃ 37% too small. It has no layered host."}, {"for": ["8.33% of the Ga sites (3.2×10²¹ cm⁻³)"], "about": "r²SCAN in VASP 6.6.1 (our patched build): the stress of an ordered supercell, relaxed at the undoped lattice, over the host's stiffness. Against measured lattices, for 17 dopants in Si, Ge, diamond, GaAs, GaSb and two oxides, the median error in the strain over the dopants' density was 0.25 Å³, or 9%, with every sign right, which passed our check. In those oxides, Nb's in SrTiO₃ was 1% too large, and Sn's in In₂O₃ 37% too small. It has no layered host. "}], "members": [{"member": "1.67% of the Ga sites (6.3×10²⁰ cm⁻³)", "note": "It takes the site Ga 4i, beside 6 O. In r²SCAN, TASK and LAK it has a moment.", "r²SCAN": 4.36}, {"member": "2.5% of the Ga sites (9.5×10²⁰ cm⁻³)", "note": "It takes the site Ga 4i, beside 6 O. In r²SCAN, TASK and LAK it has a moment.", "r²SCAN": 4.31}, {"member": "4.17% of the Ga sites (1.6×10²¹ cm⁻³)", "note": "It takes the site Ga 4i, beside 6 O. In HSE06, r²SCAN, TASK and LAK it has a moment. In TASK its own states pin the Fermi level, so its carriers are a rough estimate, which is very sensitive to its bonds and the k-mesh.", "r²SCAN": 4.3}, {"member": "8.33% of the Ga sites (3.2×10²¹ cm⁻³)", "note": "It takes the site Ga 4i, beside 6 O. In HSE06, r²SCAN, TASK and LAK it has a moment. In HSE06, r²SCAN, TASK and LAK its own states pin the Fermi level, so its carriers are a rough estimate, which is very sensitive to its bonds and the k-mesh.", "r²SCAN": 3.91}]}]}